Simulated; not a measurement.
{"formula": "MgAgAs", "space_group": "F-43m", "property": "relaxed structure and formation energy", "method": {"name": "r²SCAN", "program": "dft", "known_error": "On compounds other than oxides and halides in our tests, it missed measured formation enthalpies by 0.06 eV per atom and volumes by 1.6% on average. Its competing phases and elements may have used any of our builds. Put on one zero, their energies agreed within 0.13 meV per atom in nine of ten, but about one magnetic run in fifty ended in another state."}, "notes": ["A learned potential took the relaxation's first steps, and DFT finished it. No distortion of lower symmetry was looked for, except any that an order of spins or orbitals brings, so the crystal may be unstable against one.", "The hull is built from a list of measured and predicted phases of these elements, in the same method. Most of those were relaxed by a learned potential and then loosely by DFT, which in a few left the potential's cell as it was.", "In our tests the cohesive energies of 22 transition metals missed by 0.4 eV per atom on average, and a compound carries its elements' errors in proportion.", "The formation energy is relative to hcp Mg, fcc Ag and black As (not its usual form)."], "caution": "Some of these results are doubtful; see the notes after them.", "structure": {"cell": {"a": 6.285}, "sites": [["Mg", "4a", 0, 0, 0], ["Ag", "4b", 0.5, 0.5, 0.5], ["As", "4c", 0.25, 0.25, 0.25]], "relaxed_in": "r²SCAN", "before_relaxation": {"source": "a calculated one from the Alexandria database", "space_group": "F-43m", "cell": {"a": 6.349}, "sites": [["Mg", "4a", 0, 0, 0], ["Ag", "4b", 0.5, 0.5, 0.5], ["As", "4c", 0.25, 0.25, 0.25]]}}, "values": {"formation_energy_eV_per_atom": -0.39, "energy_above_hull_meV_per_atom": 57, "cohesive_energy_eV_per_atom": 2.87, "band_gap_eV": 0.0, "states_at_fermi_level_per_eV_per_atom": 0.002, "unenhanced_sommerfeld_coefficient_mJ_per_K2_per_mol_of_atoms": 0.004, "density_g_per_cm3": 5.54, "volume_Å3_per_atom": 20.68, "magnetic_order": "none", "dimensions_of_bonding": 3, "is_polar": false, "nearest_neighbours_Å": {"Ag–As": 2.72, "Mg–As": 2.72}, "neighbours": {"Mg": "4 As at 2.72 Å and 6 Ag at 3.14 Å [MgAs₄ tetrahedron]", "Ag": "4 As at 2.72 Å and 6 Mg at 3.14 Å [AgAs₄ tetrahedron]", "As": "4 Ag at 2.72 Å and 4 Mg at 2.72 Å [AsAg₄Mg₄ cube]"}, "lowest_mixture_of_other_formulas": [{"formula": "Mg3As2", "space_group": "Ia-3", "share_of_atoms": 0.5, "formation_energy_eV_per_atom": -0.794, "structure_is_from": "the Materials Project"}, {"formula": "Ag", "share_of_atoms": 0.333}, {"formula": "MgAs4", "space_group": "P4_12_12", "share_of_atoms": 0.167, "formation_energy_eV_per_atom": -0.305, "structure_is_from": "the Materials Project"}], "energy_above_that_mixture_meV_per_atom": 57}, "measured": ["Measured: volume 20.25 Å³/atom (diffraction)."], "notes_on_the_results": {"notes": ["The states at the Fermi level are averaged over about 0.1 eV. The mesh of k-points doesn't resolve so few, so they and the Sommerfeld coefficient are only rough.", "Through its 4 As, Mg shares edges with 6 Ag, and corners with 12 Mg (Mg–As–Mg 109°) and 4 Ag. Through its 4 As, Ag shares edges with 6 Mg, and corners with 4 Mg and 12 Ag (Ag–As–Ag 109°).", "Another structure of this formula, one built by analogy in space group Pnma, lies 38 meV per atom above the crystal.", "No lower state came from starting with parallel spins.", "Any gap is under 0.05 eV, as the valence and conduction bands touch or nearly do. They are at most 0.01 eV apart.", "Its bands, in r²SCAN, touch or overlap only slightly, and that functional can close a real gap."]}, "run_times": {"relaxation_and_ground_state": ["The learned potential PET-MAD, first guess at the structure, which DFT may not use (3 atoms): 11 s on 4 vCPUs (AMD EPYC).", "r²SCAN single point, 4 runs (3 atoms): from 3 s (8×8×8 k-mesh, light settings) to 6 s (8×8×8 k-mesh, spin-polarised, light settings) on 4 vCPUs, summing to 19 s.", "r²SCAN relaxation, 2 runs (3 atoms): 9 s (9×9×9 k-mesh, 4 steps) and 9 s (15×15×15 k-mesh, 2 steps) on 4 vCPUs.", "r²SCAN single point with band energies, 3 runs (3 atoms, 9×9×9 k-mesh): from 7 s (bands at 9 k-points) to 11 s (bands at 376 k-points) on 4 vCPUs (AMD EPYC), summing to 29 s.", "Together these used 5.1 vCPU-minutes."]}}